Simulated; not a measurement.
{"material": "amorphous SiO₂/largely crystalline HfO₂ with an oxide layer of Mo, at 3.6×10¹⁴ cations/cm²", "family": "thinner and thicker dipole layers between amorphous silica and largely crystalline hafnia", "design": {"dopant": "Mo", "codopant": null, "share": 50, "cations": 4}, "added_cations_1e14_per_cm2": {"Mo": 3.63}, "method": "Learned potentials made this structure. NEP89 quenched the two films, and PET-MAD relaxed them, and then, with every mass set to 25 u, melted the middle of the stack at 5000 K, held it at 3200 K for 4.5 ps, cooled it to 1400 K in 9 ps and then to 100 K, and relaxed it. r²SCAN at 500 eV (PAW, Γ point, dipole correction) then relaxed it for up to 12 steps, towards 0.12 eV/Å. Atoms tagged 0 stayed where the potentials put them, and those tagged 2 moved as one body. The undoped stacks' and crystalline oxides' values were calculated beforehand in the DFT code, with the same PAW files. A threshold shift is the vacuum step of a blank, which is the same stack with a layer of HfO₂, less this stack's. The blank's layer has as many cations as this one. What HSE06 adds to the blank is taken from a blank with eight. No cell was tested for whether bonds still join the silica to the hafnia.", "check_against_measurements": "At this dose the method failed its check. With La, Al and Y, mean shifts from the blank were 0.165 V off, where predicting no shift gives 0.166, though the three came out in the measured order. From the stack with no layer, which wasn't the check's zero, they were 0.05 V off. The measured values were interpolated or scaled from other doses, and the other elements and quantities are unchecked at this one. No measured shift was compared for Mo.", "limits": "There is no silicon channel, gate metal or fixed charge, and the layer was put at the interface by hand. The potentials have no explicit long-range electrostatics. PET-MAD's energies favour large dipoles more than r²SCAN's do, so it probably exaggerates differences between layers. The slab's free faces can set its gap. The melt's height is fixed by an assumed volume for each oxide, which the added thickness mostly repeats.", "note": "This is one small glass. Its step scatters from glass to glass by 0.6 to 1.2 V, depending on the layer, so only the mean of many is a prediction. A state's shares are as the DFT code divides it among the atoms, and another division would give other shares.", "zero_of_the_shifts": "The blank only adds HfO₂ to HfO₂, which should shift nothing, yet its vacuum step lies 0.21 ± 0.05 V from that of the stack with no layer, for an unknown cause. So the zero of these shifts is unsure by about that much, and those from the blank were mostly more negative than the measured ones. This layer's mean shift is negative from the blank and positive from the stack with no layer, so the calculation doesn't show which way it moves a threshold.", "r2SCAN": {"vacuum_step_hafnia_less_silica_eV": -1.708, "slab_gap_eV": 1.873, "highest_filled_state_shares": {"O": 0.95, "Si": 0.01, "Hf": 0.03, "Mo": 0.01}, "lowest_empty_state_shares": {"O": 0.34, "Si": 0.0, "Hf": 0.05, "Mo": 0.61}, "threshold_shift_V": -0.373, "largest_force_left_eV_per_angstrom": 0.074, "dopants": {"Mo": {"effective_coordination_number": 4.44, "oxygen_bond_angstrom": 1.823, "share_of_its_oxygens_on_Si": 0.22, "share_of_its_oxygens_on_Hf": 0.56}}, "Si_O_Si_bridges": 44, "oxygens_on_one_Si": 9, "O_O_bonds": 0}, "structure_from_the_learned_potentials": {"cell_angstrom": [10.5, 10.5, 29.0], "elements": "O O O O O Si O Si O O O O Si O Si O Si O Si O O O O Si O Si Si Si O Si O O O Si O Si Si O Si Si O O Si O O Si O Si O O O O O O O Si Si O O O O Si O O O O O O Si O O Si O Hf O O O O Hf Hf O O Hf O O Hf O O Hf O Hf O O O O O Hf O Hf O O O O O O O Hf O O O Hf Hf Hf O O Hf O Hf Hf O O O Hf Hf Hf O O O O O O Hf Hf Hf O O Hf O O O O O O Hf O O Mo Mo O O O O Mo O O O O Mo O O", "tags": "0001011101010110011000000001011011100000001011011100110001011111101111011222212112112211212122221211222212212112211212122211112221121112111112121111111111111111", "positions_angstrom": [[1.98, 3.914, 8.213], [7.871, 2.614, 8.331], [5.545, 5.747, 6.835], [2.17, 7.217, 11.464], [4.013, 0.08, 6.255], [2.463, 2.028, 11.963], [3.352, 2.99, 10.955], [1.026, 6.087, 11.551], [9.98, 6.447, 5.453], [6.636, 3.291, 12.587], [4.756, 4.007, 8.603], [3.392, 3.457, 14.583], [0.583, 4.335, 8.943], [4.432, 7.42, 9.984], [3.521, 8.046, 11.18], [0.914, 9.46, 9.192], [7.845, 2.907, 6.716], [1.17, 2.773, 12.578], [2.116, 10.424, 9.795], [8.814, 4.104, 6.195], [8.344, 1.584, 5.88], [6.611, 7.559, 8.512], [1.002, 4.284, 5.799], [5.262, 9.753, 6.871], [1.362, 9.98, 6.679], [8.335, 0.04, 6.403], [10.143, 5.045, 6.294], [6.806, 2.05, 11.554], [5.351, 8.254, 6.248], [1.245, 3.471, 16.164], [6.564, 0.659, 12.358], [2.798, 0.661, 8.506], [9.938, 6.514, 11.544], [6.087, 4.833, 12.358], [3.259, 1.385, 13.26], [9.176, 7.733, 6.092], [5.084, 4.227, 7.033], [10.095, 8.07, 7.388], [2.203, 3.553, 6.625], [0.196, 9.522, 7.744], [6.27, 3.27, 6.465], [4.989, 9.603, 8.458], [3.393, 1.836, 14.904], [9.394, 0.018, 7.658], [8.278, 2.006, 10.846], [4.696, 3.503, 10.159], [2.123, 1.965, 6.32], [0.435, 3.979, 13.316], [5.177, 5.422, 13.51], [5.734, 2.251, 10.35], [6.756, 10.362, 6.742], [8.835, 9.25, 5.474], [4.547, 8.315, 12.44], [7.551, 8.488, 12.826], [10.26, 2.956, 9.115], [2.582, 0.539, 6.907], [6.294, 7.138, 6.965], [3.133, 9.494, 10.616], [7.734, 7.048, 6.284], [0.27, 3.72, 14.897], [8.572, 4.532, 10.212], [8.835, 5.3, 11.642], [7.398, 5.788, 12.163], [1.319, 5.324, 12.97], [1.73, 0.987, 10.938], [10.331, 5.324, 7.896], [2.002, 1.975, 15.932], [1.08, 5.061, 10.296], [8.725, 2.996, 9.645], [2.456, 8.199, 17.475], [3.7, 4.014, 6.217], [5.578, 8.424, 9.402], [7.459, 5.256, 17.852], [1.697, 7.41, 22.019], [5.195, 0.727, 23.547], [10.447, 1.041, 21.72], [5.194, 3.534, 23.485], [7.58, 7.725, 15.524], [8.698, 2.16, 22.014], [4.978, 1.37, 17.942], [1.666, 10.195, 19.67], [1.695, 0.728, 23.542], [3.655, 4.171, 19.492], [8.804, 2.435, 19.686], [5.198, 8.787, 23.493], [5.198, 7.411, 22.023], [2.966, 10.154, 15.115], [3.56, 5.97, 18.392], [3.448, 10.076, 23.118], [1.649, 7.65, 19.836], [10.448, 10.078, 23.116], [6.281, 9.145, 10.66], [3.446, 1.042, 21.727], [8.697, 5.975, 23.544], [5.192, 5.974, 23.546], [6.951, 8.819, 21.542], [1.708, 1.256, 18.188], [10.446, 6.294, 21.725], [8.399, 0.816, 17.827], [5.122, 7.746, 19.764], [1.695, 5.974, 23.54], [3.446, 6.294, 21.724], [1.693, 3.534, 23.479], [6.946, 6.295, 21.731], [3.386, 2.737, 18.156], [3.44, 3.564, 21.529], [10.444, 4.823, 23.109], [4.985, 10.332, 19.682], [10.446, 8.814, 21.538], [10.211, 5.292, 17.962], [10.472, 3.739, 19.428], [3.443, 4.824, 23.111], [5.195, 2.16, 22.018], [2.003, 4.897, 16.474], [8.751, 5.061, 19.923], [6.948, 10.077, 23.123], [5.303, 2.527, 19.822], [1.695, 2.159, 22.011], [6.599, 9.175, 19.503], [1.7, 8.785, 23.488], [8.695, 3.536, 23.483], [10.442, 3.565, 21.526], [1.586, 6.351, 18.14], [5.554, 6.419, 17.922], [10.424, 9.149, 19.388], [8.501, 10.069, 19.431], [6.945, 3.568, 21.532], [6.947, 1.045, 21.733], [8.698, 8.786, 23.496], [8.92, 7.582, 20.004], [6.525, 10.325, 17.76], [6.945, 4.825, 23.116], [7.048, 3.661, 19.362], [3.338, 9.098, 19.319], [1.671, 4.89, 19.588], [8.701, 0.728, 23.544], [3.882, 5.288, 14.973], [10.418, 0.251, 17.933], [1.418, 2.312, 19.887], [0.44, 2.923, 17.52], [8.188, 10.305, 16.092], [3.455, 8.818, 21.537], [10.209, 7.662, 17.962], [8.698, 7.414, 22.024], [4.645, 1.539, 15.914], [5.864, 9.614, 14.451], [6.168, 9.346, 12.533], [6.724, 9.092, 15.972], [3.344, 0.11, 17.858], [9.469, 4.215, 12.68], [7.329, 7.651, 18.196], [5.25, 4.789, 10.968], [8.788, 6.383, 18.585], [3.137, 7.194, 14.798], [0.728, 8.538, 15.252], [5.277, 8.278, 16.881], [6.967, 2.336, 17.809], [2.373, 8.609, 15.618], [5.177, 5.311, 16.373], [5.529, 5.022, 19.492]]}, "structure_after_r2SCAN": {"cell_angstrom": [10.5, 10.5, 29.0], "elements": "O O O O O Si O Si O O O O Si O Si O Si O Si O O O O Si O Si Si Si O Si O O O Si O Si Si O Si Si O O Si O O Si O Si O O O O O O O Si Si O O O O Si O O O O O O Si O O Si O Hf O O O O Hf Hf O O Hf O O Hf O O Hf O Hf O O O O O Hf O Hf O O O O O O O Hf O O O Hf Hf Hf O O Hf O Hf Hf O O O Hf Hf Hf O O O O O O Hf Hf Hf O O Hf O O O O O O Hf O O Mo Mo O O O O Mo O O O O Mo O O", "tags": "0001011101010110011000000001011011100000001011011100110001011111101111011222212112112211212122221211222212212112211212122211112221121112111112121111111111111111", "positions_angstrom": [[1.98, 3.914, 8.213], [7.871, 2.614, 8.331], [5.545, 5.747, 6.835], [2.127, 7.273, 11.438], [4.013, 0.08, 6.255], [2.324, 2.106, 11.833], [3.239, 3.03, 10.834], [0.954, 6.165, 11.497], [9.98, 6.447, 5.453], [6.586, 3.356, 12.579], [4.756, 4.007, 8.603], [3.019, 3.502, 14.499], [0.583, 4.335, 8.943], [4.396, 7.46, 9.971], [3.495, 8.094, 11.169], [0.914, 9.46, 9.192], [7.845, 2.907, 6.716], [1.025, 2.864, 12.409], [2.09, 10.441, 9.782], [8.814, 4.104, 6.195], [8.344, 1.584, 5.88], [6.611, 7.559, 8.512], [1.002, 4.284, 5.799], [5.262, 9.753, 6.871], [1.362, 9.98, 6.679], [8.335, 0.04, 6.403], [10.143, 5.045, 6.294], [6.77, 2.109, 11.556], [5.351, 8.254, 6.248], [1.077, 3.528, 15.992], [6.563, 0.706, 12.353], [2.798, 0.661, 8.506], [9.867, 6.599, 11.439], [6.009, 4.881, 12.324], [3.127, 1.48, 13.113], [9.176, 7.733, 6.092], [5.084, 4.227, 7.033], [10.095, 8.07, 7.388], [2.203, 3.553, 6.625], [0.196, 9.522, 7.744], [6.27, 3.27, 6.465], [4.989, 9.603, 8.458], [3.155, 1.831, 14.773], [9.394, 0.018, 7.658], [8.244, 2.085, 10.855], [4.636, 3.512, 10.139], [2.123, 1.965, 6.32], [0.305, 4.045, 13.195], [5.044, 5.421, 13.463], [5.665, 2.264, 10.38], [6.756, 10.362, 6.742], [8.835, 9.25, 5.474], [4.532, 8.345, 12.418], [7.526, 8.549, 12.866], [10.26, 2.956, 9.115], [2.582, 0.539, 6.907], [6.294, 7.138, 6.965], [3.117, 9.56, 10.642], [7.734, 7.048, 6.284], [0.068, 3.727, 14.748], [8.515, 4.598, 10.115], [8.739, 5.402, 11.531], [7.293, 5.865, 12.07], [1.211, 5.401, 12.933], [1.606, 1.02, 10.858], [10.331, 5.324, 7.896], [1.756, 1.978, 15.813], [1.052, 5.097, 10.285], [8.714, 3.038, 9.632], [2.14, 8.324, 17.25], [3.7, 4.014, 6.217], [5.576, 8.426, 9.398], [7.149, 5.394, 17.641], [1.405, 7.514, 21.8], [4.902, 0.831, 23.328], [10.154, 1.144, 21.501], [4.901, 3.638, 23.266], [7.185, 7.557, 15.344], [8.405, 2.264, 21.795], [4.733, 1.476, 17.747], [1.408, 10.288, 19.468], [1.402, 0.831, 23.323], [3.346, 4.282, 19.287], [8.522, 2.534, 19.488], [4.906, 8.891, 23.274], [4.906, 7.515, 21.804], [2.898, 10.353, 14.948], [3.254, 6.123, 18.244], [3.155, 10.18, 22.899], [1.344, 7.761, 19.62], [10.156, 10.182, 22.897], [6.296, 9.143, 10.649], [3.154, 1.145, 21.508], [8.405, 6.078, 23.325], [4.9, 6.077, 23.328], [6.658, 8.923, 21.323], [1.449, 1.344, 18.006], [10.154, 6.397, 21.506], [8.133, 0.886, 17.646], [4.86, 7.835, 19.574], [1.403, 6.078, 23.321], [3.154, 6.398, 21.505], [1.401, 3.638, 23.26], [6.654, 6.399, 21.512], [3.106, 2.847, 17.961], [3.148, 3.668, 21.31], [10.152, 4.927, 22.89], [4.704, 10.416, 19.518], [10.154, 8.918, 21.32], [9.9, 5.394, 17.73], [10.187, 3.84, 19.211], [3.15, 4.928, 22.892], [4.903, 2.263, 21.799], [1.743, 5.002, 16.308], [8.455, 5.158, 19.693], [6.656, 10.181, 22.904], [5.029, 2.625, 19.61], [1.403, 2.263, 21.792], [6.322, 9.282, 19.299], [1.408, 8.889, 23.269], [8.403, 3.639, 23.264], [10.149, 3.669, 21.307], [1.288, 6.46, 17.915], [5.235, 6.517, 17.73], [10.16, 9.25, 19.175], [8.226, 10.176, 19.25], [6.652, 3.672, 21.313], [6.654, 1.149, 21.514], [8.406, 8.89, 23.277], [8.584, 7.677, 19.766], [6.241, 10.453, 17.574], [6.652, 4.928, 22.896], [6.761, 3.769, 19.145], [3.076, 9.184, 19.11], [1.362, 5.007, 19.371], [8.409, 0.832, 23.325], [3.593, 5.345, 14.779], [10.149, 0.352, 17.753], [1.146, 2.425, 19.693], [0.22, 3.03, 17.339], [8.026, 10.094, 16.054], [3.163, 8.921, 21.318], [9.915, 7.775, 17.739], [8.406, 7.517, 21.805], [4.451, 1.696, 15.76], [5.728, 9.671, 14.405], [6.149, 9.396, 12.51], [6.517, 8.997, 15.9], [3.096, 0.205, 17.669], [9.352, 4.314, 12.565], [7.052, 7.832, 17.914], [5.156, 4.805, 10.953], [8.495, 6.486, 18.35], [2.961, 7.325, 14.647], [0.642, 8.798, 14.933], [4.922, 8.363, 16.752], [6.726, 2.441, 17.605], [2.252, 8.792, 15.416], [4.798, 5.352, 16.243], [5.227, 5.11, 19.292]]}, "run_times": ["melt and quench of 2 cells with the learned potential PET-MAD, 64 runs (160 atoms): 2,015 to 5,347 s each on 4 vCPUs (AMD EPYC, Intel Xeon).", "r²SCAN relaxation, 128 runs (160 atoms): 120 to 696 s each on 16 vCPUs (AMD EPYC, Intel Xeon).", "HSE06 single point, 4 runs (160 atoms): 704 to 788 s each on 16 vCPUs (AMD EPYC, Intel Xeon)."]}